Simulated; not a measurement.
{"formula": "Rb2MgH4", "space_group": "Pnma", "property": "Seebeck coefficient against doping and temperature", "of": {"carriers": "holes"}, "method": {"name": "Boltzmann equation at a constant relaxation time, on r²SCAN's bands with spin–orbit coupling", "program": "The DFT code and BoltzTraP2 26.3.1", "known_error": "In our only tests with gaps over 1 eV in r²SCAN, on three oxides and TiCoSb, whose gaps reach 2.2 eV, it fell short of all 14 measured coefficients, typically by a third."}, "notes": ["BoltzTraP2 interpolated the bands from 129 k-points that symmetry leaves distinct, and misses further points near the edges by about 3 meV.", "Each mass is that of one parabolic band with as many holes and the same conductivity or Seebeck coefficient.", "The values without an axis are for grains of all orientations side by side.", "While one sign of carrier conducts, the coefficient depends on how the relaxation time changes with energy, and not on its length. The second set of values has scattering in proportion to the density of states, which in doped crystals missed measurements by more, nearly always falling short, and sometimes had the wrong sign.", "The highest power factor is sought among the dopings of 10¹⁷ to 10²¹ per cm³ that give the coefficient the carriers' own sign, and leave the Fermi level within 0.5 eV of the gap.", "Doping only moves the Fermi level in the static crystal's bands, which is crude at 10²¹ per cm³. Phonon drag and polarons are left out, and whether the crystal can be so doped or so heated isn't calculated.", "The remaining notes are on the crystal's structure and ground state.", "The gap in r²SCAN is typically 20 to 30% too narrow, by our tests."], "structure": {"cell": {"a": 8.136, "b": 6.319, "c": 11.138}, "sites": [["Rb", "4c", 0.009, 0.25, 0.1979], ["Rb", "4c", 0.3462, 0.25, 0.9151], ["Mg", "4c", 0.2762, 0.25, 0.5794], ["H", "4c", 0.188, 0.25, 0.4259], ["H", "4c", 0.5013, 0.25, 0.5801], ["H", "8d", 0.1935, 0.0126, 0.6534]], "relaxed_in": "r²SCAN", "starting_structure": "a calculated one from the Materials Project"}, "values": {"net_doping_per_cm3": [1e+18, 1e+19, 1e+20, 1e+21], "seebeck_coefficient_microvolt_per_K": {"300 K": [664, 466, 270, 93], "600 K": [734, 536, 338, 145], "900 K": [776, 577, 379, 183]}, "seebeck_coefficient_with_scattering_by_density_of_states_microvolt_per_K": {"300 K": [614, 416, 221, 54], "600 K": [692, 493, 296, 105], "900 K": [738, 539, 341, 146]}, "seebeck_coefficient_by_axis_microvolt_per_K": {"a": {"300 K": [666, 468, 273, 94], "600 K": [728, 530, 332, 133], "900 K": [762, 564, 366, 166]}, "b": {"300 K": [645, 447, 250, 63], "600 K": [725, 526, 329, 145], "900 K": [782, 583, 386, 196]}, "c": {"300 K": [702, 504, 309, 132], "600 K": [768, 570, 371, 172], "900 K": [799, 601, 403, 204]}}, "conductivity_over_relaxation_time_1e18_per_ohm_m_s": {"300 K": [0.011, 0.11, 1.1, 8.3], "600 K": [0.0073, 0.073, 0.71, 6.0], "900 K": [0.005, 0.05, 0.49, 4.3]}, "conductivity_over_relaxation_time_by_axis_1e18_per_ohm_m_s": {"a": {"300 K": [0.017, 0.17, 1.7, 14], "600 K": [0.012, 0.12, 1.1, 9.4], "900 K": [0.0076, 0.076, 0.74, 6.3]}, "b": {"300 K": [0.011, 0.11, 1.0, 6.6], "600 K": [0.0063, 0.063, 0.61, 4.8], "900 K": [0.0043, 0.043, 0.42, 3.6]}, "c": {"300 K": [0.0043, 0.043, 0.43, 4.6], "600 K": [0.004, 0.04, 0.39, 3.8], "900 K": [0.0031, 0.031, 0.31, 2.8]}}, "fermi_level_below_the_valence_band_top_eV": {"300 K": [-0.14, -0.08, -0.02, 0.07], "600 K": [-0.34, -0.22, -0.1, 0.04], "900 K": [-0.57, -0.39, -0.21, -0.02]}, "conductivity_mass_in_electron_masses": {"300 K": [2.6, 2.6, 2.7, 3.4], "600 K": [3.9, 3.9, 3.9, 4.7], "900 K": [5.7, 5.7, 5.8, 6.6]}, "seebeck_mass_in_electron_masses": {"300 K": [3.8, 3.7, 3.7, 3.3], "600 K": [3.2, 3.2, 3.2, 2.9], "900 K": [3.0, 3.0, 2.9, 2.8]}, "highest_power_factor_over_relaxation_time_1e10_W_per_m_K2_s": {"300 K": 9.8, "600 K": 14, "900 K": 14}, "doping_at_that_power_factor_per_cm3": {"300 K": 3e+20, "600 K": 6e+20, "900 K": 9e+20}, "seebeck_coefficient_at_that_power_factor_microvolt_per_K": {"300 K": 171, "600 K": 189, "900 K": 193}, "gap_of_these_bands_eV": 4.44}, "ground_state": {"method": "r²SCAN", "program": "dft", "energy_above_hull_meV_per_atom": 27, "magnetic_order": "none"}, "notes_on_the_results": {"notes": ["The bands have a gap of 4.44 eV, against a gap of 4.44 eV without spin–orbit coupling.", "Within 0.3 eV of their top, the valence bands have maxima at a point near k = (0, 0.22, 0) (2 valleys), at the zone-boundary point k = (0, 0, 0.5) (one valley, shared by 2 bands, 0.18 eV lower), at the zone-boundary point k = (0.5, 0.5, 0) (one valley, 0.28 eV lower), at the zone-boundary point k = (0.5, 0.5, 0.5) (one valley, 0.29 eV lower) and further off at other points. Here k is in the reciprocal axes of the conventional cell. Valleys with a barrier of under 15 meV between them count as one.", "The remaining notes are on the crystal's structure and ground state.", "The crystal lies 27 meV per atom above another structure of this formula, one built by analogy in space group I4/mmm."]}, "run_times": {"this_property": ["r²SCAN+SOC single point with band energies, 3 runs (28 atoms, 16 k-points): from 11 s (bands at 20 k-points) to 35 s (bands at 44 k-points) on 16 vCPUs, summing to 80 s.", "BoltzTraP2, band interpolation and Boltzmann transport (28 atoms, 20 bands, 129 irreducible k-points): 4 s on 4 vCPUs (AMD EPYC).", "BoltzTraP2, band interpolation and search for valleys (28 atoms, 20 bands, 129 irreducible k-points): 3 s on 4 vCPUs (AMD EPYC).", "Together these used 22 vCPU-minutes."]}}